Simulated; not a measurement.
{"formula": "Co2AlGe", "space_group": "P4/mmm", "property": "magnetocrystalline anisotropy and orbital moments", "method": {"name": "r²SCAN with spin–orbit coupling, in the projected form, by second variation, summed by tetrahedra", "program": "dft", "known_error": "On 20 ferromagnetic metals in our tests, given their measured structures and orders, it had the measured easy direction for 16 and the anisotropy constant within a factor of two for 10, but another order can reverse its sign. r²SCAN has no unique form for spins that can tilt. On 60 random magnets with small cells, in the DFT code but with smearing, older PAW data and coarser k-meshes, the spin–orbit part in its multicollinear form, which we trust less, differed from the projected form's by a median of 21%, and had the other sign for 6. In the projected form, second variation came within 10% of self-consistent runs for 56 of the 58 of those that had both."}, "notes": ["The anisotropy is for 0 K, and includes the dipolar energy. We haven't tested the orbital moments against measurements.", "The remaining notes are on the crystal's structure and ground state.", "r²SCAN puts the magnetic metals Cr, Fe and Co too low in energy beside many of their compounds, so one that has been made can seem unstable, most of all where that element is among its competing phases.", "r²SCAN can give a metal moments that are too large, or that the real one lacks, and can choose the wrong order."], "values": {"anisotropy_constant_MJ_per_m3": -0.11, "anisotropy_energy_meV_per_magnetic_atom": -0.015, "easy_plane_at_right_angles_to": "c", "direction_is_clear_of_the_k_point_error": true, "field_that_turns_it_out_of_the_plane_T": 0.77, "spin_magnetisation_T": 0.35, "orbital_moments_μB": {"spins along c": {"Co": 0.021}, "spins along a": {"Co": 0.022}}}, "structure": {"cell": {"a": 2.869, "c": 5.647}, "sites": [["Co", "2g", 0, 0, 0.2586], ["Al", "1c", 0.5, 0.5, 0], ["Ge", "1d", 0.5, 0.5, 0.5]], "relaxed_in": "r²SCAN", "starting_structure": "a calculated one from the Alexandria database"}, "ground_state": {"method": "r²SCAN", "program": "dft", "energy_above_hull_meV_per_atom": 77, "magnetic_order": "ferromagnetic"}, "notes_on_the_results": {"notes": ["Spin–orbit coupling is added to the collinear state by second variation. In r²SCAN the spin moments within atomic spheres are Co 0.82 μB.", "The spins lie in the plane at right angles to c. Along c they cost 0.0155 meV per magnetic atom more, so K = −0.107 MJ/m³, to within about 0.017 from the k-points and how they are summed.", "In meV per magnetic atom, the energy along a less that along c is made of −0.0147 from spin–orbit coupling in second variation with smearing, −0.0009 from removing the smearing and +0.0001 from the dipolar fields between the atoms (without a sample's shape). Half the change in each element's spin–orbit energy is Co −0.0136, Al −0.0002, Ge −0.0015. That splits what two elements cause together equally between them, and would add up to the first part if second order were exact.", "Orbital moments are means over a site's atoms, projected on orthogonalised (Löwdin) atomic orbitals, in second variation, and positive where parallel to the atom's spin.", "As a magnet it has no easy axis, and so no magnetic hardness.", "The dipolar part is summed over the spin density of the run without spin–orbit coupling. It leaves out each atom's field on itself, taking an atom to be all the points that lie nearest to it. With touching spheres as the atoms, it would be +0.0002 meV per magnetic atom, in place of +0.0001.", "In its projected form, r²SCAN sees the spin density only along the direction that is being tested, so a tilt of the spins away from that direction has no exchange field.", "The finest k-mesh has 9,464 points. The directions' energies are summed on it by tetrahedra, which have no smearing but converge more slowly with the k-mesh. The density, the spin and orbital moments and the elements' shares have a Gaussian smearing of 0.1 eV. The PAW data and the cutoff, of 561 eV, are the defaults of the DFT code."]}, "run_times": {"this_property": ["r²SCAN single point (4 atoms, 1,183 k-points, spin-polarised): 11 s on 4 vCPUs (Intel Xeon).", "NumPy and SciPy, dipolar sum over the spin density: 2 s on 4 vCPUs (Intel Xeon).", "r²SCAN single point with force-theorem magnetic anisotropy, continued from the converged state (4 atoms, 1,183 k-points, 9,464-point k-mesh for the non-self-consistent bands, spin-polarised): 87 s on 4 vCPUs (Intel Xeon).", "Together these used 6.7 vCPU-minutes."]}}